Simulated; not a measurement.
{"formula": "Sc2ZrRu", "space_group": "Imm2", "property": "Mössbauer parameters", "of": {"nucleus": "99Ru"}, "method": {"name": "r²SCAN", "program": "dft", "known_error": "In our tests its isomer shifts missed 11 measured ones by 0.06 mm/s on average, of a range of 1.9."}, "notes": ["The parameters are for atoms at rest. Velocities are for the γ ray of 89.4 keV. The coupling is eQVzz, for the excited level's tabulated quadrupole moment Q of +231 mb (Stone, IAEA, INDC(NDS)-0833, 2021).", "The isomer shift is against Ru metal, from the density at the nucleus by a straight line that is fitted to the measured shifts of 11 sites. Four of those are complex ions, which we calculated in salts of our own choice. We haven't compared this nucleus's calculated couplings with measured ones."], "values": {"sites": {"Ru": {"isomer_shift_mm_per_s": 0.04, "quadrupole_coupling_mm_per_s": -0.89, "Vzz_1e21_V_per_m2": -11.5, "asymmetry": 0.72, "Vzz_axis": "along b"}}}, "structure": {"cell": {"a": 3.354, "b": 4.923, "c": 9.862}, "sites": [["Sc", "2a", 0, 0, 0], ["Sc", "2b", 0, 0.5, 0.2057], ["Zr", "2a", 0, 0, 0.4132], ["Ru", "2b", 0, 0.5, 0.7103]], "relaxed_in": "r²SCAN", "starting_structure": "a calculated one from the Alexandria database"}, "ground_state": {"method": "r²SCAN", "program": "dft", "energy_above_hull_meV_per_atom": 19, "magnetic_order": "none"}, "notes_on_the_results": {"notes": ["By Löwdin's projections, Ru's d orbitals hold 7.55 electrons, and dxy + dx²−y² − (dxz + dyz)/2 − dz² is −0.06, with z along the axis of Vzz. These counts move charge from anions to cations, so they compare only between sites with like neighbours, and to about 0.03 electron. A positive imbalance makes Vzz more positive, but uneven p orbitals, which aren't counted, often outweigh it."]}, "run_times": {"this_property": ["r²SCAN single point with electric field gradients, 2 runs (4 atoms): 16 s (5,184 k-points) and 31 s (12,288 k-points) on 16 vCPUs (AMD EPYC).", "r²SCAN single point (4 atoms, 2,560 k-points): 32 s on 4 vCPUs (AMD EPYC).", "Together these used 15 vCPU-minutes."]}}